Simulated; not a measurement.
{"formula": "Ba2MnNbO6", "space_group": "I4/mmm", "property": "band gap", "method": {"name": "HSE06, without phonons or spin–orbit coupling", "program": "dft", "known_error": "In our tests on 44 magnetic insulators of 3d metals, HSE06 missed the measured gap, mostly an edge of absorption, by 0.7 eV on average, and was usually too wide."}, "notes": ["Whether the gap is direct is judged in the zone of the magnetic cell, which is twice as large as the crystal's primitive cell and folds its bands.", "The remaining notes are on the crystal's structure and ground state.", "r²SCAN+U can choose the wrong magnetic order, or give one to a crystal that really has none."], "structure": {"cell": {"a": 5.6, "c": 8.588}, "sites": [["Ba", "4d", 0, 0.5, 0.25], ["Mn", "2a", 0, 0, 0], ["Nb", "2b", 0, 0, 0.5], ["O", "4e", 0, 0, 0.2709], ["O", "8h", 0.2458, 0.2458, 0]], "relaxed_in": "r²SCAN+U (U = 1.7 eV on Mn)", "starting_structure": "a calculated one from the Materials Project"}, "values": {"band_gap_eV": 2.46, "gap_type": "indirect", "least_direct_gap_eV": 2.81, "sizes_of_the_largest_moments_within_atomic_spheres_μB": {"Mn": 3.33}}, "ground_state": {"method": "r²SCAN+U", "program": "dft", "energy_above_hull_meV_per_atom": 1, "band_gap_eV": 0.98, "magnetic_order": "antiferromagnetic"}, "run_times": {"this_property": ["HSE06 single point with band energies (20 atoms, 32 k-points, bands at 1 k-point, spin-polarised): 47 s on 16 vCPUs (AMD EPYC)."]}}